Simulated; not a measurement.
{"formula": "Ca2IrP2", "space_group": "C2/m", "property": "relaxed structure and formation energy", "method": {"name": "r²SCAN", "program": "dft", "known_error": "On compounds other than oxides and halides in our tests, it missed measured formation enthalpies by 0.06 eV per atom and volumes by 1.6% on average. Its competing phases and elements may have used any of our builds. Put on one zero, their energies agreed within 0.13 meV per atom in nine of ten, but about one magnetic run in fifty ended in another state."}, "notes": ["A learned potential took the relaxation's first steps, and DFT finished it. No distortion of lower symmetry was looked for, except any that an order of spins or orbitals brings, so the crystal may be unstable against one.", "The values with spin–orbit coupling rest on a further run, with no atom moved. All the others leave it out.", "The hull is built from a list of measured and predicted phases of these elements, in the same method. Most of those were relaxed by a learned potential and then loosely by DFT, which in a few left the potential's cell as it was.", "In our tests the cohesive energies of 22 transition metals missed by 0.4 eV per atom on average, and a compound carries its elements' errors in proportion.", "The states at the Fermi level are averaged over about 0.1 eV.", "A label such as Ca1 counts that element's sites, in the structure's order.", "The formation energy is relative to fcc Ca, fcc Ir and black P (measured enthalpies usually start from red P or else from white P, which lies higher).", "Our list of phases has no other structure of this formula, so none was compared."], "structure": {"cell": {"a": 10.952, "b": 3.884, "c": 10.43, "beta": 110.36}, "sites": [["Ca", "4i", 0.0915, 0, 0.4052], ["Ca", "4i", 0.3023, 0, 0.8566], ["Ir", "4i", 0.4293, 0, 0.1808], ["P", "4i", 0.0353, 0, 0.9125], ["P", "4i", 0.3457, 0, 0.357]], "relaxed_in": "r²SCAN", "before_relaxation": {"source": "a calculated one from the Alexandria database", "space_group": "C2/m", "cell": {"a": 10.952, "b": 3.927, "c": 10.502, "beta": 110.81}, "sites": [["Ca", "4i", 0.092, 0, 0.4045], ["Ca", "4i", 0.3009, 0, 0.8557], ["Ir", "4i", 0.4299, 0, 0.181], ["P", "4i", 0.0349, 0, 0.9124], ["P", "4i", 0.3496, 0, 0.3589]]}}, "values": {"formation_energy_eV_per_atom": -1.106, "energy_above_hull_meV_per_atom": 88, "cohesive_energy_eV_per_atom": 4.72, "band_gap_eV": 0.0, "states_at_fermi_level_per_eV_per_atom": 0.34, "unenhanced_sommerfeld_coefficient_mJ_per_K2_per_mol_of_atoms": 0.8, "density_g_per_cm3": 5.34, "volume_Å3_per_atom": 20.8, "magnetic_order": "none", "formation_energy_with_spin_orbit_eV_per_atom": -1.1, "band_gap_with_spin_orbit_eV": 0.0, "states_at_fermi_level_with_spin_orbit_per_eV_per_atom": 0.36, "dimensions_of_bonding": 3, "is_polar": false, "nearest_neighbours_Å": {"P–P": 2.22, "Ir–P": 2.27, "Ca–P": 2.97}, "neighbours": {"Ca1": "6 P at 3.00 to 3.21 Å and 2 Ir at 3.08 Å [distorted CaP₆ trigonal prism]", "Ca2": "7 P at 2.97 to 3.17 Å and 4 Ir (1 at 3.10, 2 at 3.11 and 1 at 3.18 Å)", "Ir": "3 P (2 at 2.27 and 1 at 2.32 Å) [IrP₃ trigonal plane]", "P1": "1 P at 2.22 Å, 2 Ir at 2.27 Å and 6 Ca (2 at 3.10, 3 at 3.12 and 1 at 3.17 Å)", "P2": "1 Ir at 2.32 Å and 7 Ca at 2.97 to 3.21 Å"}, "shortest_distances_of_other_pairs_Å": {"Ca–Ca": 3.27, "Ir–Ir": 3.88}, "lowest_mixture_of_other_formulas": [{"formula": "Ca4P3", "space_group": "Pbam", "share_of_atoms": 0.467, "formation_energy_eV_per_atom": -1.341, "structure_is_by_analogy": true}, {"formula": "CaIr2P2", "space_group": "P3_221", "share_of_atoms": 0.333, "formation_energy_eV_per_atom": -1.026, "structure_is_from": "the Materials Project"}, {"formula": "CaIrP", "space_group": "P2_13", "share_of_atoms": 0.2, "formation_energy_eV_per_atom": -1.132, "structure_is_by_analogy": true}], "energy_above_that_mixture_meV_per_atom": 88}, "notes_on_the_results": {"notes": ["Through its 6 P, Ca1 shares faces with 2 Ca, edges with 9 Ca and 2 Ir, and corners with 10 Ca (Ca–P–Ca 136 to 160°) and 3 Ir. Through its 7 P, Ca2 shares faces with 4 Ca, edges with 7 Ca and 4 Ir, and corners with 10 Ca and 4 Ir. Through its 3 P, Ir shares edges with 6 Ca, and corners with 7 Ca and 2 Ir (Ir–P–Ir 118°).", "No lower state came from starting with parallel or opposed spins."]}, "run_times": {"relaxation_and_ground_state": ["The learned potential PET-MAD, first guess at the structure, which DFT may not use (10 atoms): 17 s on 4 vCPUs (AMD EPYC).", "r²SCAN single point, 3 runs (10 atoms): from 8 s (180 k-points, light settings) to 21 s (48 k-points, spin-polarised) on 4 vCPUs, summing to 38 s.", "r²SCAN single point, 8 runs: from 6 s (10 atoms, 180 k-points, spin-polarised, light settings) to 38 s (20 atoms, 100 k-points, spin-polarised, light settings) on 16 vCPUs, summing to 2.2 min.", "r²SCAN relaxation, 2 runs (10 atoms): 12 s (180 k-points, 8 steps) and 16 s (432 k-points, 6 steps) on 16 vCPUs (AMD EPYC).", "r²SCAN single point with band energies (10 atoms, 240 k-points, bands at 315 k-points): 26 s on 16 vCPUs (Intel Xeon).", "r²SCAN single point with density of states (10 atoms, 120 k-points, 960-point k-mesh for the density of states): 11 s on 16 vCPUs (AMD EPYC).", "r²SCAN+SOC single point with density of states (10 atoms, 120 k-points, 960-point k-mesh for the density of states): 44 s on 16 vCPUs (Intel Xeon).", "Together these used 68 vCPU-minutes."]}}